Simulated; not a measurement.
{"formula": "SrSnSiO5", "space_group": "C2/c", "property": "effective masses", "method": {"name": "r²SCAN without spin–orbit coupling or phonons, as the bare bands' conductivity masses, averaged over each edge's carriers at 300 K", "program": "The DFT code and BoltzTraP2 26.3.1", "known_error": "In our tests against HSE06 with spin–orbit coupling, r²SCAN's mean masses were 8% off for the electrons of 12 semiconductors and 13% off for the holes of nine, which were mostly too light."}, "notes": ["A carrier's mass is the harmonic mean over directions.", "The distance to the next band is the least at one k-point, among the states within 0.1 eV of the edge.", "Coordinates of k are in the reciprocal axes of the conventional cell.", "The remaining notes are on the crystal's structure and ground state.", "The gap in r²SCAN is typically 20 to 30% too narrow, by our tests."], "structure": {"cell": {"a": 6.823, "b": 9.149, "c": 7.228, "beta": 113.55}, "sites": [["Sr", "4e", 0, 0.3383, 0.25], ["Sn", "4a", 0, 0, 0], ["Si", "4e", 0, 0.686, 0.25], ["O", "4e", 0, 0.079, 0.25], ["O", "8f", 0.1, 0.2109, 0.6223], ["O", "8f", 0.1796, 0.4239, 0.9085]], "relaxed_in": "r²SCAN", "starting_structure": "a calculated one from the Alexandria database"}, "values": {"electron_mass_mₑ": 0.44, "electron_masses_by_direction_mₑ": {"at 2° from c": 0.41, "along b": 0.45, "at 2° from the normal to the bc plane": 0.48}, "electron_density_of_states_mass_mₑ": 0.44, "effective_density_of_conduction_states_at_300_K_per_cm3": 7.2e+18, "conduction_bottom_at": "Γ", "distance_to_the_next_conduction_band_eV": 2.73, "hole_mass_mₑ": 2.5, "hole_masses_by_direction_mₑ": {"at 15° from a": 1.1, "at 15° from the normal to the ab plane": 3.8, "along b": 27}, "hole_density_of_states_mass_mₑ": 7.0, "effective_density_of_valence_states_at_300_K_per_cm3": 4.6e+20, "valence_top_at": "zone-boundary point k = (0.5, 0.5, 0)", "distance_to_the_next_valence_band_eV": 0.22}, "ground_state": {"method": "r²SCAN", "program": "dft", "energy_above_hull_meV_per_atom": 7, "magnetic_order": "none"}, "run_times": {"this_property": ["r²SCAN single point with band energies, 5 runs (16 atoms, 48 k-points): from 10 s (bands at 88 k-points) to 15 s (bands at 320 k-points) on 16 vCPUs (AMD EPYC), summing to 62 s.", "BoltzTraP2, band interpolation and Boltzmann transport (16 atoms, 4 bands, 610 irreducible k-points): 8 s on 4 vCPUs (AMD EPYC).", "Together these used 17 vCPU-minutes."]}}